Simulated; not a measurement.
{"formula": "Sr2LaTa3O11", "space_group": "Immm", "property": "vacancy", "of": {"defect": "O vacancy", "site": ["O", "4j", 0.5, 0, 0.1207], "charge": 0}, "method": {"name": "r²SCAN supercell, relaxed in a fixed cell", "program": "dft", "known_error": "In 25 pure metals the vacancy's energy was 0.3 eV from the measured one on average and up to 1.1 eV off, and O's in twelve oxides 0.8 eV and up to 1.9; no alloy or metallic compound was checked, and of magnetic compounds only two oxides, whose O vacancies were 0.3 and 0.9 eV too high."}, "notes": ["It is in a supercell of 102 atoms that repeats every 11.9 Å.", "In the compound the chemical potential of O is at most its element's, and wherever it is lower, the vacancy costs less by as much.", "Only the neutral defect was calculated, though in a crystal with a gap a charged one may cost less.", "An element's sites are numbered in the order in which the structure lists them.", "The values leave out spin–orbit coupling.", "The remaining notes are on the crystal's structure and ground state.", "In a wide-gap oxide of Ti, V, Nb, Ta, Mo or W, the gap in r²SCAN is typically 0 to 15% below the measured edge of absorption, by our tests."], "values": {"formation_energy_with_its_atom_put_in_its_element_eV": 6.39, "the_same_with_no_atom_moved_eV": 6.54, "element_as": "O₂ molecules", "change_of_net_moment_muB": 0.0}, "structure": {"cell": {"a": 3.956, "b": 5.705, "c": 21.598}, "sites": [["Sr", "4i", 0, 0, 0.2962], ["La", "2b", 0, 0.5, 0.5], ["Ta", "2d", 0.5, 0, 0.5], ["Ta", "4i", 0, 0, 0.1356], ["O", "2c", 0.5, 0.5, 0], ["O", "4j", 0.5, 0, 0.1207], ["O", "8l", 0, 0.2366, 0.0596], ["O", "8l", 0, 0.2376, 0.1948]], "relaxed_in": "r²SCAN", "starting_structure": "a calculated one from the Materials Project"}, "ground_state": {"method": "r²SCAN", "program": "dft", "energy_above_hull_meV_per_atom": 24, "magnetic_order": "none"}, "notes_on_the_results": {"notes": ["Of the sites that DFT relaxed, the cheapest is O2.", "Relaxing moves the nearest atoms: 2 Ta by under 0.01 Å.", "The crystal's gap in r²SCAN is 3.59 eV, and the vacancy leaves 2.0 electrons in it, about 2.6 eV above the valence band.", "A learned potential (PET-OMat) gave DFT its first guesses. It finds the crystal itself ready to distort, which may be its own error, so it didn't look for other minima, and one may be lower. Also relaxed: O3 from the undistorted crystal, 0.06 eV higher (its largest move is O's 0.21 Å and its highest filled level lies about 3.0 eV above the valence band); O4 from the undistorted crystal, 0.28 eV higher (its largest move is Sr's 0.44 Å and its highest filled level lies about 3.1 eV above the valence band); O3 from its first guess, 0.41 eV higher (its largest move is O's 0.46 Å, its shortest new contact is O–O at 3.04 Å and its highest filled level lies about 3.6 eV above the valence band); O4 from its first guess, 0.61 eV higher. A further site was relaxed only with that potential, which can't rule out O1."]}, "run_times": {"this_property": ["The learned potential PET-OMat, relaxations of a supercell with a vacancy (101 atoms, 4 defect positions): 3.2 min on 16 vCPUs (AMD EPYC).", "r²SCAN relaxation in a fixed cell, 7 runs (8 k-points): from 96 s (101 atoms, 9 steps) to 3.1 min (101 atoms, 8 steps) on 16 vCPUs, summing to 18 min.", "r²SCAN single point, 17 runs: from 40 s (101 atoms, 8 k-points) to 9.8 min (101 atoms, 8 k-points, spin-polarised) on 16 vCPUs, summing to 42 min.", "r²SCAN single point, 2 runs (17 atoms): 19 s (48 k-points) and 36 s (72 k-points) on 4 vCPUs (Intel Xeon).", "Together these used 17 vCPU-hours.", "Its runs, timed or not, include those on the perfect crystal, but not any shared ones behind its element's energy."]}}